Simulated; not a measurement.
{"reaction": "AlMe2(OiPr) → AlMe2 + OiPr", "what": "Loss of OiPr from isopropoxodimethylaluminium (DMAI) as a radical, in the gas", "ligands": {"Me": "methyl", "OiPr": "isopropoxo"}, "about": "Each species is calculated as one uncharged molecule in vacuum, in its lowest form found, whatever its form in a real solid, liquid or vapour. Molecules are chosen to fill series, and some have never been made.", "series": ["Loss of OiPr from MMe2(OiPr) as a radical, in the gas", "Loss of X from AlMe2X as a radical, in the gas", "Loss of OiPr from Al(OiPr)Z2 as a radical, in the gas"], "method": {"program": "The DFT code, in Gaussian basis sets, with all electrons and scalar relativity (X2C).", "structures": "Shapes, conformers and spins were searched with the learned potential OrbMol-v2. The lowest few of each spin were then relaxed in PBE0-D3(BJ), which also gave the harmonic vibrations. That used x2c-TZVPPall on C and H, and the energies' basis on other atoms.", "energies": "Single points on those structures, each with a search for lower electronic states, in x2c-TZVPPall (quadruple zeta from K on) with added diffuse functions, and with no counterpoise correction. Open shells are unrestricted, and so is a singlet where that lowers it. Each species has the spin that is lowest in ωB97M-V, which is the main method. ωB97M(2) is a double hybrid.", "CCSD(T)": "On restricted Hartree–Fock orbitals, in x2c-TZVPPall, plus MP2's change on going to x2c-QZVPPall with added diffuse functions. Hf to Hg instead have cc-pwCVTZ-PP and cc-pwCVQZ-PP, with core potentials. The valence is correlated, with any shells just under it, and the rest is frozen. It isn't extrapolated to a complete basis.", "thermal_terms": "An ideal gas at 1 bar, of rigid rotors with PBE0-D3(BJ)'s unscaled harmonic vibrations. The entropy of modes under about 100 cm⁻¹ is damped by Grimme's formula. Only one conformer counts, so entropies and free energies of floppy molecules are rough. All the methods share these terms, and the spin–orbit shift.", "charges_and_bond_orders": "Intrinsic charges and spin populations come from the DFT code's own form of intrinsic atomic orbitals, and bond orders are Wiberg–Mayer indices in similar orbitals.", "spin_orbit_coupling": "Only degenerate radicals' first-order lowering is counted, from their PBE0 orbitals, or for a free atom from the DFT code's built-in PBE atom."}, "check_against_measurements": "This reaction counts as unchecked, as the check had too few cases like it. On 36 measured main-group bond enthalpies (nearly all to H, halogens or alkyls, and none of them to Ga or In), ωB97M-V is off by a mean of 10 kJ/mol (3.1%), and passes the marks that were set beforehand.", "check_of_the_search": "Of 139 random reactions that were searched again, with 2.5 times the effort and other random starts, 0 of 263 species and 2 of 32 saddles came out over 4 kJ/mol lower. The largest fall in a barrier was 41 kJ/mol (13%). The reaction enthalpies moved by a mean of 0.1 kJ/mol (0.04%). That leaves out 1 whose repeat hadn't ended.", "products_less_reactants": {"enthalpy_at_298_K_kJ_per_mol": {"ωB97M-V": 499.0, "PBE0-D3(BJ)": 465.8, "r²SCAN-D4": 466.0, "ωB97M(2)": 498.6, "CCSD(T)": 501.3}, "agreement": "The 5 values agree on its sign. They span 36 kJ/mol, or 7% of ωB97M-V's.", "its_parts_kJ_per_mol": {"ωB97M-V electronic energy": 511.9, "spin–orbit shift": 0.0, "PBE0-D3(BJ) zero-point energy": -13.7, "heating to 298 K": 0.8}, "PBE0-D3(BJ)_entropy_at_298_K_J_per_mol_K": 172, "ωB97M-V_Gibbs_energy_at_1_bar_kJ_per_mol": {"298 K": 448, "500 K": 410, "700 K": 373}, "D3(BJ)_dispersion's_part_of_PBE0's_value_kJ_per_mol": 7.9}, "the_broken_bond_in_PBE0-D3(BJ)": {"ligand": "OiPr", "distances_Å": {"Al–O": 1.697}, "bond_order": 0.82, "relaxed_force_constant_N_per_m": 389, "ligand's_intrinsic_charge_e": -0.49, "ligand's_Bader_charge_e": -0.85, "electronic_energy_to_part_the_unrelaxed_fragments_kJ_per_mol": 486, "their_relaxation_afterwards_kJ_per_mol": {"the rest": -3, "the ligand": -5}}, "ceilings_on_the_rate": {"method": "A rough ceiling, as no path was searched: the equilibrium constant, times the rate at which the two products would rejoin if every collision of hard spheres 5 Å across did so, and at most kT/h. A barrier to rejoining, a change of spin or the need to line up makes the real rate lower, perhaps by powers of ten. It's the forward rate alone, in the high-pressure limit, so a small molecule at a reactor's pressure can be far slower, and a surface far faster. The rates aren't checked against measurements, and an error of 10 kJ/mol changes one 8-fold at 300 °C. The methods share their entropies, whose error can be tenfold too, and isn't in the spread.", "200 °C": {"log10_of_the_rate_per_s": {"ωB97M-V": -36.0, "PBE0-D3(BJ)": -32.3, "r²SCAN-D4": -32.4, "ωB97M(2)": -36.0, "CCSD(T)": -36.3}, "spread_across_methods_in_powers_of_ten": 3.9, "in_ωB97M-V": {"set_by": "the products' parting", "ΔH_kJ_per_mol": 498, "log10_of_the_prefactor_of_exp(−ΔH/RT)_per_s": 19.0}}, "300 °C": {"log10_of_the_rate_per_s": {"ωB97M-V": -26.3, "PBE0-D3(BJ)": -23.3, "r²SCAN-D4": -23.3, "ωB97M(2)": -26.3, "CCSD(T)": -26.6}, "spread_across_methods_in_powers_of_ten": 3.2, "in_ωB97M-V": {"set_by": "the products' parting", "ΔH_kJ_per_mol": 497, "log10_of_the_prefactor_of_exp(−ΔH/RT)_per_s": 19.0}}, "400 °C": {"log10_of_the_rate_per_s": {"ωB97M-V": -19.6, "PBE0-D3(BJ)": -17.0, "r²SCAN-D4": -17.0, "ωB97M(2)": -19.5, "CCSD(T)": -19.7}, "spread_across_methods_in_powers_of_ten": 2.8, "in_ωB97M-V": {"set_by": "the products' parting", "ΔH_kJ_per_mol": 496, "log10_of_the_prefactor_of_exp(−ΔH/RT)_per_s": 18.9}}}, "species": [{"species": "AlMe2(OiPr)", "name": "isopropoxodimethylaluminium (DMAI)", "formula": "C5H13AlO", "spin": "singlet", "starts_relaxed": {"by the learned potential": 32, "by DFT, until clearly higher": 3}, "in_PBE0-D3(BJ)": {"bonds_to_the_centre": [{"ligand": "Me", "count": 2, "distances_Å": {"Al–C": 1.944}, "bond_order": 0.83, "relaxed_force_constant_N_per_m": 237, "ligand's_intrinsic_charge_e": -0.38}, {"ligand": "OiPr", "count": 1, "distances_Å": {"Al–O": 1.697}, "bond_order": 0.82, "relaxed_force_constant_N_per_m": 389, "ligand's_intrinsic_charge_e": -0.49}], "angles_degrees": {"C–Al–C": [125], "C–Al–O": [116, 118]}, "centre's_charge_e": {"intrinsic": 1.26, "Bader": 2.36}, "dipole_moment_D": 0.89, "highest_filled_level_eV": -7.51, "orbital_gap_eV": 7.06, "zero_point_energy_kJ_per_mol": 444.2, "entropy_at_298_K_J_per_mol_K": 440, "strongest_harmonic_infrared_bands_[cm⁻¹,km/mol]": [[720, 120], [765, 130], [1066, 127], [1202, 150], [3127, 124]], "atoms_Å": "Al 0.000 0.000 0.000; C -1.861 -0.371 -0.423; H -2.332 -0.948 0.379; H -1.961 -0.948 -1.344; H -2.444 0.548 -0.528; C 0.615 1.293 1.327; H -0.212 1.831 1.797; H 1.281 2.037 0.880; H 1.185 0.806 2.124; C 3.123 -0.512 -2.158; C 2.566 -0.912 -0.805; C 3.035 -2.294 -0.392; O 1.161 -0.894 -0.857; H 4.215 -0.514 -2.149; H 2.783 0.488 -2.433; H 2.779 -1.211 -2.923; H 2.924 -0.188 -0.057; H 2.632 -2.560 0.587; H 2.689 -3.036 -1.115; H 4.125 -2.339 -0.340"}}, {"species": "AlMe2", "name": "dimethylaluminium", "formula": "C2H6Al", "spin": "doublet", "⟨S²⟩_in_ωB97M-V": 0.751, "starts_relaxed": {"by the learned potential": 16, "by DFT, until clearly higher": 1}, "in_PBE0-D3(BJ)": {"bonds_to_the_centre": [{"ligand": "Me", "count": 2, "distances_Å": {"Al–C": 1.969}, "bond_order": 0.87, "relaxed_force_constant_N_per_m": 207, "ligand's_intrinsic_charge_e": -0.38}], "angles_degrees": {"C–Al–C": [118]}, "centre's_charge_e": {"intrinsic": 0.76, "Bader": 1.49}, "centre's_intrinsic_spin_population": 0.82, "dipole_moment_D": 0.43, "highest_filled_level_eV": -4.98, "orbital_gap_eV": 3.22, "zero_point_energy_kJ_per_mol": 182.5, "entropy_at_298_K_J_per_mol_K": 312, "strongest_harmonic_infrared_bands_[cm⁻¹,km/mol]": [[672, 60], [738, 74], [1185, 15], [3021, 20], [3096, 20]], "atoms_Å": "Al 0.000 0.000 0.000; C 1.318 0.238 1.444; H 0.907 0.658 2.362; H 1.767 -0.732 1.685; H 2.128 0.891 1.100; C 0.656 -0.666 -1.733; H 1.182 -1.616 -1.586; H -0.125 -0.820 -2.479; H 1.383 0.043 -2.143"}}, {"species": "OiPr", "name": "isopropoxyl radical", "formula": "C3H7O", "smiles": "CC(C)[O]", "spin": "doublet", "⟨S²⟩_in_ωB97M-V": 0.754}], "run_times": ["search over shapes, conformers and spins, with the learned potential OrbMol-v2, 3 runs (9 to 20 atoms): 14 to 75 s each on 4 vCPUs (AMD EPYC).", "PBE0-D3(BJ) relaxations and vibrations, in the DFT code (20 atoms): 104 s on 8 vCPUs (AMD EPYC).", "single points in four functionals, with PBE0's charges and bond orders, in the DFT code (20 atoms): 52 s on 8 vCPUs (AMD EPYC).", "PBE0-D3(BJ) relaxations and vibrations, in the DFT code, 2 runs (9 to 11 atoms): 30 to 35 s each on 4 vCPUs (AMD EPYC).", "single points in four functionals, with PBE0's charges and bond orders, in the DFT code, 2 runs (9 to 11 atoms): 47 to 49 s each on 4 vCPUs (AMD EPYC).", "CCSD(T) in a triple-zeta basis, and MP2 in a quadruple-zeta one, in the DFT code (20 atoms): 136 s on 16 vCPUs (AMD EPYC).", "CCSD(T) in a triple-zeta basis, and MP2 in a quadruple-zeta one, in the DFT code, 2 runs (9 to 11 atoms): 18 to 95 s each on 8 vCPUs (AMD EPYC).", "PBE0-D3(BJ) single points of the two unrelaxed fragments, in the DFT code (11 atoms): 9 s on 4 vCPUs (AMD EPYC)."]}